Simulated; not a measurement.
{"formula": "CoInSn", "space_group": "Fddd", "property": "Mössbauer parameters", "of": {"nucleus": "119Sn"}, "method": {"name": "r²SCAN", "program": "dft", "known_error": "In our tests its isomer shifts missed 27 measured ones by 0.12 mm/s on average, and its splittings were typically a quarter off, and too large for tin(II)."}, "notes": ["The parameters are for atoms at rest. Velocities are for the γ ray of 23.87 keV. The splitting has the sign of eQVzz, for the excited level's tabulated quadrupole moment Q of −132 mb (Stone, IAEA, INDC(NDS)-0833, 2021).", "The hyperfine field rests on the calculated magnetic order, leaves out its orbital and dipolar parts, and isn't given as a value. At Sb in Pd₂MnSb it was 15% too large (Phys. Rev. C 13, OSTI 7362589).", "The isomer shift is against CaSnO₃ or SnO₂, from the density at the nucleus by a straight line that is fitted to the measured shifts of 27 sites. How well it ranks similar crystals hasn't been tested.", "Spin–orbit coupling is left out, which can move the gradients at and beside In and Sn. In our tests it moved some heavy elements' by next to nothing, and Bi's in Bi₂Se₃ by over half.", "The gradients are those of the magnetic state, whose order, uneven filling of the orbitals or slight distortion can give a site a gradient or an asymmetry that the structure's symmetry forbids.", "The remaining notes are on the crystal's structure and ground state.", "r²SCAN puts the magnetic metals Cr, Fe and Co too low in energy beside many of their compounds, so one that has been made can seem unstable, most of all where that element is among its competing phases. r²SCAN puts grey tin, the reference for Sn, about 0.1 eV per atom too far below white tin, the metal (against the real difference in Mehl et al., arXiv:2010.07168). So a metal's formation energy can be about 0.1 eV too high for each Sn atom, as our fit to measured intermetallics also finds, with a wide scatter. That changes its energy above the hull only where elemental Sn is a competing phase."], "caution": "The crystal's structure or ground state is in some doubt; see the notes after the results.", "structure": {"origin_choice": 2, "cell": {"a": 5.164, "b": 9.57, "c": 17.763}, "sites": [["Co", "16g", 0.125, 0.125, 0.2527], ["In", "16f", 0.125, 0.2836, 0.125], ["Sn", "16g", 0.125, 0.125, 0.54]], "relaxed_in": "r²SCAN", "starting_structure": "a calculated one from the Alexandria database"}, "values": {"sites": {"Sn": {"isomer_shift_mm_per_s": 2.05, "quadrupole_splitting_mm_per_s": 1.08, "Vzz_1e21_V_per_m2": -13.0, "asymmetry": 0.03, "Vzz_axis": "at 22° to its shortest bond (to Co)", "contact_hyperfine_field_T": null}}}, "ground_state": {"method": "r²SCAN", "program": "dft", "energy_above_hull_meV_per_atom": 92, "magnetic_order": "antiferromagnetic"}, "notes_on_the_results": {"notes": ["At Sn the calculation gives a contact hyperfine field of size 2.9 T.", "By Löwdin's projections, Sn's valence shell holds 1.43 s and 2.60 p electrons, of which the p orbital along the axis of Vzz holds 0.97 electrons, and the two across it 0.81 each on average. These counts move charge from anions to cations, so they compare only between sites with like neighbours, and to about 0.03 electron. In our tests an imbalance of under 0.2 electron followed the gradient poorly. In a few test crystals an s electron was worth about +3.6 mm/s of shift, and a p electron −0.4.", "The remaining notes are on the crystal's structure and ground state.", "DFT often gives a metal weak moments that the real one lacks, so this one's may not be real."]}, "run_times": {"this_property": ["r²SCAN single point with electric field gradients, 2 runs (12 atoms, spin-polarised): 2.0 min (480 k-points) and 4.1 min (1,029 k-points) on 16 vCPUs (Intel Xeon).", "r²SCAN single point (12 atoms, 480 k-points, spin-polarised): 2.0 min on 16 vCPUs (AMD EPYC).", "Together these used 2.2 vCPU-hours."]}}